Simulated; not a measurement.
{"formula": "Fe5IrPt2", "space_group": "I4/mmm", "property": "Mössbauer parameters", "of": {"nucleus": "193Ir"}, "method": {"name": "r²SCAN", "program": "dft", "known_error": "These runs use the DFT code's usual PAW data, as the ground state did."}, "notes": ["The hyperfine field rests on the calculated magnetic order, leaves out its orbital and dipolar parts, which can be as large, and isn't given as a value. It has hardly been tested at this nucleus, and may be several times off.", "Spin–orbit coupling is left out, which can move the gradients at and beside Ir and Pt. In our tests it moved some heavy elements' by next to nothing, and Bi's in Bi₂Se₃ by over half.", "The gradients are those of the magnetic state, whose order, uneven filling of the orbitals or slight distortion can give a site a gradient or an asymmetry that the structure's symmetry forbids.", "The remaining notes are on the crystal's structure and ground state.", "r²SCAN puts the magnetic metals Cr, Fe and Co too low in energy beside many of their compounds, so one that has been made can seem unstable, most of all where that element is among its competing phases.", "The magnetic orders were compared without spin–orbit coupling, which is strong on Ir, and can change which is lowest.", "r²SCAN can give a metal moments that are too large, or that the real one lacks, and can choose the wrong order."], "structure": {"cell": {"a": 5.665, "c": 6.721}, "sites": [["Fe", "2a", 0, 0, 0], ["Fe", "8f", 0.25, 0.25, 0.25], ["Ir", "2b", 0, 0, 0.5], ["Pt", "4c", 0, 0.5, 0]], "relaxed_in": "r²SCAN", "starting_structure": "a calculated one from the Alexandria database"}, "values": {"sites": {"Ir": {"isomer_shift_mm_per_s": 0.23, "quadrupole_splitting_mm_per_s": 0.55, "Vzz_1e21_V_per_m2": 3.56, "asymmetry": 0, "Vzz_axis": "along c", "contact_hyperfine_field_T": null}}}, "ground_state": {"method": "r²SCAN", "program": "dft", "energy_above_hull_meV_per_atom": 54, "magnetic_order": "ferromagnetic"}, "notes_on_the_results": {"notes": ["The parameters are for atoms at rest. Velocities are for the γ ray of 73 keV. The splitting has the sign of eQVzz, for the ground level's tabulated quadrupole moment Q of +751 mb (Stone, IAEA, INDC(NDS)-0833, 2021).", "At Ir, a coarser mesh of k-points changes the quadrupole splitting by 0.05 mm/s.", "At Ir the calculation gives a contact hyperfine field of −128.6 T, counted as positive along the crystal's net spin moment.", "By Löwdin's projections in the DFT code, Ir's d orbitals hold 8.17 electrons, and dxy + dx²−y² − (dxz + dyz)/2 − dz² is −0.04, with z along the axis of Vzz. These counts move charge from anions to cations, so they compare only between sites with like neighbours, and to about 0.03 electron. A positive imbalance makes Vzz more positive, but uneven p orbitals, which aren't counted, often outweigh it.", "The isomer shift is against Ir metal, from the density at the nucleus by a straight line that is fitted to the measured shifts of 7 sites. So few sites make the known error itself unsure, and five of them are complex ions, which we calculated in salts of our own choice."]}, "run_times": {"this_property": ["r²SCAN single point with electric field gradients (8 atoms, 16×16×16 k-mesh, spin-polarised): 76 s on 16 vCPUs (Intel Xeon).", "r²SCAN single point with electric field gradients on a coarser k-mesh as a check (8 atoms, 12×12×12 k-mesh, spin-polarised): 65 s on 4 vCPUs (Intel Xeon).", "r²SCAN single point (8 atoms, 864 k-points, spin-polarised): 81 s on 4 vCPUs (AMD EPYC).", "Together these used 30 vCPU-minutes."]}}